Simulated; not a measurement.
{"material": "amorphous SiO₂/largely crystalline HfO₂ with an oxide layer of Ga, at 10.9×10¹⁴ cations/cm²", "family": "thinner and thicker dipole layers between amorphous silica and largely crystalline hafnia", "design": {"dopant": "Ga", "codopant": null, "share": 50, "cations": 12}, "added_cations_1e14_per_cm2": {"Ga": 10.88}, "method": "Learned potentials made this structure. NEP89 quenched the two films, and PET-MAD relaxed them, and then, with every mass set to 25 u, melted the middle of the stack at 5000 K, held it at 3200 K for 4.5 ps, cooled it to 1400 K in 9 ps and then to 100 K, and relaxed it. r²SCAN at 500 eV (PAW, Γ point, dipole correction) then relaxed it for up to 12 steps, towards 0.12 eV/Å. Atoms tagged 0 stayed where the potentials put them, and those tagged 2 moved as one body. The undoped stacks' and crystalline oxides' values were calculated beforehand in the DFT code, with the same PAW files. A threshold shift is the vacuum step of a blank, which is the same stack with a layer of HfO₂, less this stack's. The blank's layer has as many cations as this one. What HSE06 adds to the blank is taken from a blank with eight. No cell was tested for whether bonds still join the silica to the hafnia.", "check_against_measurements": "At this dose the method failed its check. With La, Al and Y, mean shifts from the blank were 0.37 V off, where predicting no shift gives 0.29, though the three came out in the measured order. From the stack with no layer, which wasn't the check's zero, they were 0.20 V off. The measured values were interpolated or scaled from other doses, and the other elements and quantities are unchecked at this one. No measured shift was compared for Ga.", "limits": "There is no silicon channel, gate metal or fixed charge, and the layer was put at the interface by hand. The potentials have no explicit long-range electrostatics. PET-MAD's energies favour large dipoles more than r²SCAN's do, so it probably exaggerates differences between layers. The slab's free faces can set its gap. The melt's height is fixed by an assumed volume for each oxide, which the added thickness mostly repeats.", "note": "This is one small glass. Its step scatters from glass to glass by 0.6 to 1.2 V, depending on the layer, so only the mean of many is a prediction. A state's shares are as the DFT code divides it among the atoms, and another division would give other shares.", "zero_of_the_shifts": "The blank only adds HfO₂ to HfO₂, which should shift nothing, yet its vacuum step lies 0.41 ± 0.05 V from that of the stack with no layer, for an unknown cause. So the zero of these shifts is unsure by about that much, and those from the blank were mostly more negative than the measured ones.", "threshold_shift_of_all_cells_V": {"mean": 0.132, "standard_error": 0.076, "cells": 128, "mean_from_the_stack_with_no_layer": 0.542}, "r2SCAN": {"vacuum_step_hafnia_less_silica_eV": -1.567, "slab_gap_eV": 3.869, "highest_filled_state_shares": {"O": 0.94, "Si": 0.0, "Hf": 0.04, "Ga": 0.02}, "lowest_empty_state_shares": {"O": 0.57, "Si": 0.02, "Hf": 0.08, "Ga": 0.34}, "threshold_shift_V": 0.483, "largest_force_left_eV_per_angstrom": 0.103, "dopants": {"Ga": {"effective_coordination_number": 4.06, "oxygen_bond_angstrom": 1.869, "share_of_its_oxygens_on_Si": 0.23, "share_of_its_oxygens_on_Hf": 0.66}}, "Si_O_Si_bridges": 44, "oxygens_on_one_Si": 8, "O_O_bonds": 0}, "structure_from_the_learned_potentials": {"cell_angstrom": [10.5, 10.5, 30.0], "elements": "O O O Si O O Si O O Si Si Si O O Si Si O Si O Si O Si Si Si O O Si O Si O O O Si Si O O Si O O Si O O Si O O O O O O O O O O Si O Si Si O O Si O O O O O O O O Si O O O O O O O Hf Hf Hf Hf Hf Hf O Hf O Hf O O O O Hf O Hf O O O Hf O O Hf O O O O O O Hf Hf O O O O Hf Hf O O O O O O O O O O Hf O O O O O Hf Hf Hf Hf O Hf O Hf O O O O O Hf Ga Ga O O O O Ga O Ga O Ga O O O Ga O O Ga Ga O Ga O O Ga O Ga O Ga O O", "tags": "100100001000001110111101111100100010100001000010111100110001100001110101211222212111111212221122221122111111212121212111212221212211222212121221111111111111111111111111111111", "positions_angstrom": [[9.404, 9.905, 13.974], [1.394, 6.51, 7.694], [8.62, 4.161, 5.436], [0.04, 6.758, 11.501], [8.257, 10.079, 8.976], [5.277, 7.773, 5.908], [3.845, 8.242, 6.476], [9.301, 0.424, 6.875], [4.818, 8.411, 10.376], [4.896, 7.31, 9.187], [1.675, 0.043, 9.062], [8.517, 4.153, 8.564], [9.757, 8.275, 7.608], [2.667, 0.768, 8.025], [8.146, 10.143, 10.62], [6.744, 2.277, 11.495], [5.749, 2.453, 14.981], [6.628, 7.547, 6.762], [4.834, 5.814, 9.784], [2.452, 0.261, 12.117], [3.98, 2.22, 10.135], [6.908, 8.796, 13.057], [4.367, 3.67, 6.479], [4.264, 8.296, 11.906], [9.602, 10.371, 11.298], [9.195, 6.045, 12.069], [7.834, 6.059, 12.901], [0.159, 8.167, 12.304], [2.022, 5.938, 6.311], [6.277, 7.185, 8.329], [7.524, 8.928, 11.524], [3.202, 4.806, 6.345], [3.911, 0.792, 7.014], [8.727, 9.536, 7.526], [6.374, 3.012, 9.982], [3.847, 7.892, 8.08], [10.28, 9.704, 12.642], [3.892, 2.138, 6.056], [4.679, 3.568, 8.068], [0.535, 7.675, 8.414], [0.061, 2.708, 6.605], [7.833, 2.842, 12.526], [7.195, 4.681, 6.107], [7.486, 8.92, 6.694], [1.434, 8.998, 8.658], [0.747, 5.16, 5.594], [1.144, 10.486, 12.984], [3.81, 9.864, 6.234], [0.07, 7.087, 9.894], [7.09, 0.833, 10.915], [5.461, 8.106, 12.934], [2.866, 1.776, 12.466], [7.202, 4.192, 7.645], [10.064, 4.243, 6.256], [7.727, 7.503, 13.687], [2.7, 5.622, 12.538], [5.148, 2.332, 8.997], [7.341, 6.294, 6.046], [0.371, 0.977, 8.861], [3.852, 2.765, 11.678], [2.142, 0.103, 10.559], [2.702, 7.331, 5.722], [9.688, 4.899, 7.707], [8.979, 2.593, 8.681], [5.714, 4.137, 5.629], [1.182, 5.705, 11.96], [3.391, 4.292, 11.866], [8.167, 4.966, 9.878], [9.943, 1.676, 7.729], [3.318, 7.014, 11.987], [5.21, 1.019, 8.01], [3.589, 9.672, 12.411], [10.033, 0.726, 24.564], [10.089, 6.985, 17.268], [10.018, 9.488, 20.859], [1.284, 3.119, 22.548], [3.036, 4.536, 23.029], [1.284, 1.874, 24.135], [8.289, 7.118, 24.139], [8.327, 2.685, 20.47], [6.536, 4.537, 23.028], [6.483, 0.216, 18.845], [6.388, 2.042, 17.617], [8.326, 7.984, 20.501], [6.623, 1.594, 20.483], [3.268, 5.293, 19.139], [3.023, 4.256, 20.912], [8.295, 8.368, 22.556], [8.046, 4.023, 18.997], [1.285, 5.647, 22.748], [10.036, 9.782, 23.042], [1.287, 8.368, 22.555], [10.053, 0.062, 19.12], [10.107, 6.914, 20.51], [10.039, 8.415, 24.518], [3.035, 8.417, 24.512], [8.285, 1.871, 24.134], [3.033, 3.169, 24.504], [2.843, 5.534, 14.137], [4.816, 2.568, 20.522], [10.034, 3.167, 24.509], [4.784, 0.398, 22.745], [1.59, 3.876, 18.783], [7.412, 7.587, 16.533], [5.123, 6.207, 19.09], [10.071, 4.228, 20.721], [5.002, 7.926, 20.418], [1.287, 2.86, 20.485], [4.787, 5.651, 22.74], [8.498, 1.343, 18.691], [6.532, 3.168, 24.499], [10.125, 1.63, 20.568], [3.033, 9.785, 23.038], [9.925, 5.372, 18.88], [3.04, 5.974, 24.557], [5.206, 6.96, 15.693], [8.287, 0.395, 22.749], [6.46, 4.112, 20.945], [8.316, 9.216, 18.843], [4.582, 3.624, 18.884], [3.034, 0.728, 24.56], [4.577, 0.846, 19.158], [1.283, 0.396, 22.75], [4.782, 3.124, 22.545], [6.534, 9.786, 23.037], [6.647, 6.899, 20.97], [6.536, 5.974, 24.556], [2.975, 9.435, 20.795], [8.291, 3.119, 22.547], [8.287, 5.648, 22.745], [1.351, 2.583, 17.119], [4.902, 3.274, 16.87], [4.783, 1.874, 24.129], [4.788, 7.121, 24.135], [10.036, 5.972, 24.561], [10.036, 4.534, 23.033], [2.63, 7.794, 16.334], [1.287, 7.119, 24.14], [1.463, 6.366, 18.829], [6.538, 8.416, 24.509], [3.175, 6.932, 20.526], [4.786, 8.373, 22.553], [6.532, 0.728, 24.558], [1.382, 7.891, 20.475], [6.519, 0.769, 15.313], [7.325, 3.193, 14.261], [1.13, 9.039, 18.786], [1.379, 1.187, 18.696], [5.333, 8.814, 18.6], [3.623, 5.011, 16.985], [1.281, 7.696, 17.453], [2.921, 1.716, 20.846], [3.43, 6.299, 15.667], [8.201, 1.845, 15.48], [5.695, 8.346, 16.854], [6.73, 10.158, 13.882], [6.56, 5.606, 12.049], [3.204, 2.325, 16.605], [8.093, 2.967, 17.352], [0.54, 1.638, 15.682], [6.54, 9.475, 20.802], [6.426, 5.147, 10.304], [2.891, 0.316, 19.601], [9.914, 3.744, 17.379], [8.88, 8.362, 17.208], [9.757, 9.954, 16.893], [5.345, 2.507, 12.269], [6.72, 5.429, 19.642], [6.751, 4.424, 16.614], [6.872, 6.015, 15.738], [7.738, 5.072, 14.288], [9.692, 0.534, 15.362], [8.186, 6.457, 19.019], [6.244, 10.13, 16.708]]}, "structure_after_r2SCAN": {"cell_angstrom": [10.5, 10.5, 30.0], "elements": "O O O Si O O Si O O Si Si Si O O Si Si O Si O Si O Si Si Si O O Si O Si O O O Si Si O O Si O O Si O O Si O O O O O O O O O O Si O Si Si O O Si O O O O O O O O Si O O O O O O O Hf Hf Hf Hf Hf Hf O Hf O Hf O O O O Hf O Hf O O O Hf O O Hf O O O O O O Hf Hf O O O O Hf Hf O O O O O O O O O O Hf O O O O O Hf Hf Hf Hf O Hf O Hf O O O O O Hf Ga Ga O O O O Ga O Ga O Ga O O O Ga O O Ga Ga O Ga O O Ga O Ga O Ga O O", "tags": "100100001000001110111101111100100010100001000010111100110001100001110101211222212111111212221122221122111111212121212111212221212211222212121221111111111111111111111111111111", "positions_angstrom": [[9.519, 9.596, 13.936], [1.394, 6.51, 7.694], [8.62, 4.161, 5.436], [0.127, 6.629, 11.425], [8.257, 10.079, 8.976], [5.277, 7.773, 5.908], [3.845, 8.242, 6.476], [9.301, 0.424, 6.875], [4.815, 8.411, 10.374], [4.896, 7.31, 9.187], [1.675, 0.043, 9.062], [8.517, 4.153, 8.564], [9.757, 8.275, 7.608], [2.667, 0.768, 8.025], [8.151, 10.038, 10.605], [6.785, 2.175, 11.456], [6.036, 2.147, 14.828], [6.628, 7.547, 6.762], [4.832, 5.817, 9.792], [2.492, 0.218, 12.109], [3.991, 2.173, 10.123], [6.988, 8.611, 12.955], [4.367, 3.67, 6.479], [4.289, 8.253, 11.908], [9.617, 10.221, 11.282], [9.297, 5.904, 11.982], [7.944, 5.878, 12.821], [0.315, 8.027, 12.222], [2.022, 5.938, 6.311], [6.277, 7.185, 8.329], [7.545, 8.749, 11.401], [3.202, 4.806, 6.345], [3.911, 0.792, 7.014], [8.727, 9.536, 7.526], [6.399, 2.943, 9.964], [3.847, 7.892, 8.08], [10.361, 9.532, 12.572], [3.892, 2.138, 6.056], [4.679, 3.568, 8.068], [0.535, 7.675, 8.414], [0.061, 2.708, 6.605], [7.948, 2.702, 12.416], [7.195, 4.681, 6.107], [7.486, 8.92, 6.694], [1.434, 8.998, 8.658], [0.747, 5.16, 5.594], [1.167, 10.404, 12.936], [3.81, 9.864, 6.234], [0.08, 7.02, 9.846], [7.08, 0.705, 10.921], [5.502, 7.994, 12.905], [2.899, 1.735, 12.464], [7.202, 4.192, 7.645], [10.064, 4.243, 6.256], [7.812, 7.328, 13.571], [2.777, 5.535, 12.451], [5.148, 2.332, 8.997], [7.341, 6.294, 6.046], [0.371, 0.977, 8.861], [3.911, 2.696, 11.668], [2.176, 0.076, 10.551], [2.702, 7.331, 5.722], [9.688, 4.899, 7.707], [8.979, 2.593, 8.681], [5.714, 4.137, 5.629], [1.276, 5.568, 11.835], [3.518, 4.241, 11.784], [8.146, 4.972, 9.86], [9.943, 1.676, 7.729], [3.326, 6.981, 11.978], [5.21, 1.019, 8.01], [3.633, 9.634, 12.422], [10.394, 0.214, 24.357], [10.432, 6.615, 17.053], [10.376, 9.0, 20.662], [1.645, 2.607, 22.341], [3.398, 4.025, 22.822], [1.645, 1.362, 23.928], [8.651, 6.607, 23.932], [8.678, 2.219, 20.261], [6.897, 4.026, 22.821], [6.83, -0.247, 18.666], [6.72, 1.596, 17.393], [8.69, 7.503, 20.294], [6.97, 1.132, 20.282], [3.604, 4.844, 18.953], [3.383, 3.772, 20.713], [8.656, 7.856, 22.349], [8.368, 3.564, 18.803], [1.647, 5.135, 22.541], [10.398, 9.271, 22.835], [1.648, 7.856, 22.348], [10.406, -0.381, 18.935], [10.471, 6.438, 20.317], [10.401, 7.903, 24.311], [3.396, 7.905, 24.305], [8.646, 1.36, 23.927], [3.394, 2.657, 24.297], [2.909, 5.366, 14.042], [5.156, 2.094, 20.318], [10.395, 2.656, 24.302], [5.146, -0.114, 22.538], [1.964, 3.436, 18.597], [7.726, 7.206, 16.414], [5.475, 5.736, 18.889], [10.421, 3.744, 20.508], [5.357, 7.443, 20.22], [1.646, 2.383, 20.28], [5.148, 5.139, 22.534], [8.838, 0.901, 18.504], [6.894, 2.656, 24.292], [10.482, 1.156, 20.371], [3.394, 9.273, 22.831], [10.284, 4.924, 18.674], [3.401, 5.462, 24.35], [5.525, 6.539, 15.551], [8.648, -0.117, 22.542], [6.809, 3.636, 20.744], [8.676, 8.767, 18.66], [4.922, 3.176, 18.694], [3.396, 0.216, 24.353], [4.926, 0.387, 18.968], [1.644, -0.116, 22.544], [5.144, 2.613, 22.338], [6.896, 9.274, 22.83], [7.01, 6.415, 20.767], [6.898, 5.463, 24.349], [3.335, 8.962, 20.596], [8.652, 2.607, 22.34], [8.649, 5.136, 22.538], [1.748, 2.167, 16.932], [5.22, 2.868, 16.689], [5.145, 1.362, 23.922], [5.149, 6.609, 23.928], [10.397, 5.461, 24.354], [10.398, 4.022, 22.826], [3.062, 7.459, 16.276], [1.648, 6.608, 23.933], [1.804, 5.935, 18.608], [6.899, 7.905, 24.302], [3.522, 6.456, 20.328], [5.147, 7.861, 22.346], [6.894, 0.216, 24.351], [1.733, 7.428, 20.274], [6.813, 0.495, 15.257], [7.603, 2.958, 14.191], [1.491, 8.628, 18.609], [1.731, 0.754, 18.493], [5.665, 8.369, 18.425], [3.914, 4.574, 16.773], [1.617, 7.304, 17.263], [3.264, 1.23, 20.643], [3.743, 5.948, 15.529], [8.521, 1.568, 15.349], [5.999, 7.957, 16.669], [6.909, 9.996, 13.742], [6.615, 5.428, 12.057], [3.586, 1.832, 16.424], [8.439, 2.539, 17.17], [0.871, 1.282, 15.508], [6.896, 8.988, 20.608], [6.409, 5.11, 10.293], [3.238, -0.163, 19.389], [10.267, 3.328, 17.233], [9.224, 7.986, 16.997], [10.1, 9.593, 16.741], [5.4, 2.412, 12.245], [7.072, 4.959, 19.442], [7.108, 3.998, 16.428], [7.186, 5.639, 15.669], [8.009, 4.848, 14.161], [9.987, 0.226, 15.256], [8.549, 5.987, 18.816], [6.59, 9.715, 16.544]]}, "run_times": ["melt and quench of 2 cells with the learned potential PET-MAD, 64 runs (174 atoms): 2,351 to 6,699 s each on 4 vCPUs (AMD EPYC, Intel Xeon).", "r²SCAN relaxation, 128 runs (174 atoms): 99 to 1,350 s each on 16 vCPUs (AMD EPYC, Intel Xeon).", "HSE06 single point, 4 runs (174 atoms): 418 to 975 s each on 16 vCPUs (AMD EPYC, Intel Xeon)."]}